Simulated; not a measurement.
{"formula": "Sc2Mg3Fe2", "space_group": "Cmmm", "property": "altermagnetism and spin splitting", "method": {"name": "r²SCAN", "program": "dft", "known_error": "Its classing of a given order agreed with a second analysis for all 137 antiferromagnets in our tests, so it is as sure as the calculated order and structure."}, "notes": ["These values belong to the calculated collinear order, which may well not be the real one, and another order would have others.", "The remaining notes are on the crystal's structure and ground state.", "r²SCAN puts the magnetic metals Cr, Fe and Co too low in energy beside many of their compounds, so one that has been made can seem unstable, most of all where that element is among its competing phases.", "r²SCAN can give a metal moments that are too large, or that the real one lacks, and can choose the wrong order."], "structure": {"cell": {"a": 3.833, "b": 21.285, "c": 3.413}, "sites": [["Sc", "4i", 0, 0.1758, 0], ["Mg", "2a", 0, 0, 0], ["Mg", "4j", 0, 0.4164, 0.5], ["Fe", "4j", 0, 0.282, 0.5]], "relaxed_in": "r²SCAN", "starting_structure": "a guess, made by putting other elements into a structure that a learned potential had relaxed, and scaling its cell"}, "values": {"is_altermagnet": false, "largest_spin_moment_within_a_sphere_μB": 2.45}, "ground_state": {"method": "r²SCAN", "program": "dft", "energy_above_hull_meV_per_atom": 82, "magnetic_order": "antiferromagnetic"}, "notes_on_the_results": {"notes": ["In the calculated order, spins are parallel out to 9.03 Å, and opposed in all of the Fe–Fe pairs at 9.28 Å and in none at 9.68 Å. The real crystal's pattern can be another.", "It isn't an altermagnet, since a translation takes one spin's atoms to the other's, which makes the two spins' bands the same at every k-point. None of the orders that were searched is one."]}}